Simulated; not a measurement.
{"formula": "Mg2Pd9Bi", "space_group": "P4/mmm", "property": "electric field gradients and quadrupole couplings", "method": {"name": "r²SCAN", "program": "our DFT code", "known_error": "In our tests on 74 crystals, 83 quadrupole couplings of various elements lay typically 10% from the measured ones, and within 25% four times in five, though small ones can be far off."}, "notes": ["The gradients are for atoms at rest. Vzz is the tensor's principal value of largest size. A coupling is the size of eQVzz/h, for the isotope's tabulated quadrupole moment Q (Stone, IAEA, INDC(NDS)-0833, 2021, and for Bi arXiv:2503.19488). A site's number counts its element's sites in the structure's order. The gradients are calculated with harder PAW data than usual, which can change the gradients at elements other than Bi by about a tenth.", "Spin–orbit coupling is left out, which can move the gradients at and beside Bi. In our tests it moved some heavy elements' by next to nothing, and Bi's in Bi₂Se₃ by over half."], "caution": "Some of these results are doubtful; see the notes after them.", "structure": {"cell": {"a": 3.993, "c": 11.938}, "sites": [["Mg", "2g", 0, 0, 0.3403], ["Pd", "1c", 0.5, 0.5, 0], ["Pd", "2e", 0, 0.5, 0.5], ["Pd", "2h", 0.5, 0.5, 0.3379], ["Pd", "4i", 0, 0.5, 0.1764], ["Bi", "1a", 0, 0, 0]], "relaxed_in": "r²SCAN", "starting_structure": "a calculated one from the Alexandria database"}, "values": {"sites": {"Mg": {"Vzz_1e21_V_per_m2": 0.06, "asymmetry": 0.0, "isotope": "25Mg", "quadrupole_coupling_size_MHz": 0.294, "highest_NQR_line_MHz": 0.088}, "Pd1": {"Vzz_1e21_V_per_m2": -7.95, "asymmetry": 0.0, "isotope": "105Pd", "quadrupole_coupling_size_MHz": 127, "highest_NQR_line_MHz": 38.0}, "Pd2": {"Vzz_1e21_V_per_m2": -3.12, "asymmetry": 0.4, "isotope": "105Pd", "quadrupole_coupling_size_MHz": 49.8, "highest_NQR_line_MHz": 14.5}, "Pd3": {"Vzz_1e21_V_per_m2": -2.98, "asymmetry": 0.0, "isotope": "105Pd", "quadrupole_coupling_size_MHz": 47.5, "highest_NQR_line_MHz": 14.3}, "Pd4": {"Vzz_1e21_V_per_m2": -5.82, "asymmetry": 0.12, "isotope": "105Pd", "quadrupole_coupling_size_MHz": 92.8, "highest_NQR_line_MHz": 27.8}, "Bi": {"Vzz_1e21_V_per_m2": 6.1, "asymmetry": 0.0, "Vzz_axis": "along c", "isotope": "209Bi", "quadrupole_coupling_size_MHz": 62.3, "highest_NQR_line_MHz": 10.4}}}, "ground_state": {"method": "r²SCAN", "program": "our DFT code", "energy_above_hull_meV_per_atom": 11, "magnetic_order": "none"}, "notes_on_the_results": {"notes": ["By Löwdin's projections, Bi's p orbital along the axis of Vzz holds 1.00 electrons, and the two across it 1.00 each on average. These counts move charge from anions to cations, so they compare only between sites with like neighbours, and to about 0.03 electron. In our tests an imbalance of under 0.2 electron followed the gradient poorly.", "The gradient at Pd1, Pd2, Pd3 and Pd4 is what is left of large parts that cancel. In our repeats of gradients over 0.3 × 10²¹ V/m² that passed our other checks, our DFT code's and VASP's sizes differed by over a quarter at 3 of 36 sites of Pd and 12 of 55 of Pt.", "At Mg, Pd1, Pd2, Pd3 and Pd4, a coarser mesh of k-points may change the gradient by up to a quarter, or by 0.04 × 10²¹ V/m² where it is small."]}, "run_times": {"this_property": ["Our DFT code, r²SCAN single point with electric field gradients (12 atoms, 968 k-points, 800 eV cutoff): 30 s on 16 vCPUs (AMD EPYC).", "Our DFT code, r²SCAN single point with electric field gradients (12 atoms, 486 k-points, 800 eV cutoff): 70 s on 4 vCPUs (Intel Xeon).", "Our DFT code, r²SCAN single point (12 atoms, 486 k-points): 35 s on 4 vCPUs (Intel Xeon).", "Together these used 15 vCPU-minutes."]}}